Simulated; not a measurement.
{"series": "XPS lines: Interstitials at interface 1, in a stack of amorphous SiO₂ between TiN(001) electrodes with 1.7 more O per nm², by the element", "what_changes": "the element. The atom with the hole differs too, as each member says", "about": "These values are gathered from the members' own records, and the series may have further members that aren't given here. A pair of members is compared in the methods that have both. The methods disagree on it if two put it in opposite orders, each by more than any stated margin, and it's otherwise too close to tell if one is within that margin. Signs are counted likewise. A percentage is null where the mean size is within the margin. Agreement between methods doesn't show that they're right.", "quantities": [{"quantity": "the change that the defect makes in an atom's O 1s binding energy, in eV", "methods_and_checks": ["XPS binding energies by ΔSCF in VASP 6.6.1, with plane waves to 420 eV and PAW potentials, in the meta-GGA r²SCAN, the meta-GGA LAK and the GGA PBEsol, each self-consistent. A binding energy is the total energy with one core electron taken from one atom, less the ground state's, with the atoms held. The valence electrons relax about the hole. The hole is spherical and has no spin, and the other core electrons are frozen, so there are no multiplets, spin–orbit splittings, satellites or widths. The structures were relaxed beforehand in our DFT code's r²SCAN. The runs have the one k-point (¼, ¼, 0), 0.2 eV of Gaussian smearing and no spin. The electron goes to the Fermi level, so the cell stays neutral. The hole's periodic images are removed by this study's own model of a Gaussian charge between grounded plates, with the oxide's calculated optical permittivity. The metal's electrons screen the hole, partly on its own atom, whose gain is counted in the bands within about 1 eV of the Fermi level. Holes are made only in the metal and within about 5.5 Å of it, since in so small a cell a further one and its images can pull the oxide's conduction band down to the Fermi level. The defect has the lowest form that a search found near its site, from starts that were built by rule or proposed by learned potentials. It's named as it was built, and its bonds show what it became. Only a few of the added and near atoms have a hole. Most near ones were picked for a bond to an added atom or for the largest change of their potential in our DFT code, so they aren't typical. The Fermi level sets its charge. Its own images are removed by that model too, with the static permittivity and a charge that is fitted to the far atoms' levels. Each binding energy is calculated as a difference from the same line in a gas, and put on an absolute scale by the measured O 1s at 539.9 eV in H₂O (as given in Huang, J. Chem. Theory Comput., 20, 7990, 2024). A shift uses no measured value. Against measurements, this study's HSE06 values (r²SCAN's at metals) were off on average by 0.32 eV (28.4%) in 55 shifts of atoms at interfaces or defects (with the right sign in 50 of the 51 of 0.3 eV or more), 0.33 eV (12.1%) in 16 shifts between layers (with the right sign in 16 of the 16 of 0.3 eV or more) and 0.42 eV (42% of a typical shift of 1 eV) in 38 lines counted from another element's or from a metal's Fermi level. Our marks are 25% with nine right signs in ten for each of the first two groups, and 0.5 eV for the third. By those, the first misses. Without GeO₂'s values, whose miss led us to change Ge's PAW file, the first group was 0.29 eV (26.6%) off, and the first misses. 49 more measured values have no calculated one. A measured peak's assignment to a bonding is itself often inferred, and some were measured on another shell, as Ga's and Ge's 3d. Of the shifts in the first two groups, O's 12 were 0.50 eV (32.1%) off. As a test of the frozen core, HSE06's shifts between gas molecules were set against all-electron ΔSCF in PySCF: O 1s was, on average over 15 shifts, 0.02 eV (1%) off. Each value is one atom's, in one small model, and atoms of one bonding differ by a few tenths of an eV in a glass. The core is frozen but for the hole."], "members": [{"member": "interstitial H, 2.0 Å into the amorphous SiO₂ from the electrode's outer plane at interface 1: O142, 2.5 Å from the defect's centre, with bonds to two Si", "r²SCAN": -1.21, "LAK": -1.19, "PBEsol": -1.12}, {"member": "interstitial O, 2.0 Å into the amorphous SiO₂ from the electrode's outer plane at interface 1: O142, 2.6 Å from the defect's centre, with bonds to two Si", "r²SCAN": -1.34, "LAK": -1.34, "PBEsol": -1.22}], "agreement": {"margin": 0.1, "all methods": {"on_each_member's_sign": {"agree": 2, "disagree": 0}, "on_each_pair's_order": {"agree": 0, "disagree": 0, "too_close_to_tell": 1}}, "LAK against r²SCAN": {"on_each_member's_sign": {"agree": 2, "disagree": 0}, "on_each_pair's_order": {"agree": 1, "disagree": 0}, "mean_difference": 0.01, "mean_absolute_difference_as_percent_of_the_mean_size": 0.8, "mean_absolute_difference_in_changes_between_members_as_percent_of_their_mean_size": 15.4}, "PBEsol against r²SCAN": {"on_each_member's_sign": {"agree": 2, "disagree": 0}, "on_each_pair's_order": {"agree": 0, "disagree": 0, "too_close_to_tell": 1}, "mean_difference": 0.105, "mean_absolute_difference_as_percent_of_the_mean_size": 8.2, "mean_absolute_difference_in_changes_between_members_as_percent_of_their_mean_size": 23.1}}}, {"quantity": "the change that the defect makes in an atom's Si 2p binding energy, in eV", "methods_and_checks": ["XPS binding energies by ΔSCF in VASP 6.6.1, with plane waves to 420 eV and PAW potentials, in the meta-GGA r²SCAN, the meta-GGA LAK and the GGA PBEsol, each self-consistent. A binding energy is the total energy with one core electron taken from one atom, less the ground state's, with the atoms held. The valence electrons relax about the hole. The hole is spherical and has no spin, and the other core electrons are frozen, so there are no multiplets, spin–orbit splittings, satellites or widths. The structures were relaxed beforehand in our DFT code's r²SCAN. The runs have the one k-point (¼, ¼, 0), 0.2 eV of Gaussian smearing and no spin. The electron goes to the Fermi level, so the cell stays neutral. The hole's periodic images are removed by this study's own model of a Gaussian charge between grounded plates, with the oxide's calculated optical permittivity. The metal's electrons screen the hole, partly on its own atom, whose gain is counted in the bands within about 1 eV of the Fermi level. Holes are made only in the metal and within about 5.5 Å of it, since in so small a cell a further one and its images can pull the oxide's conduction band down to the Fermi level. The defect has the lowest form that a search found near its site, from starts that were built by rule or proposed by learned potentials. It's named as it was built, and its bonds show what it became. Only a few of the added and near atoms have a hole. Most near ones were picked for a bond to an added atom or for the largest change of their potential in our DFT code, so they aren't typical. The Fermi level sets its charge. Its own images are removed by that model too, with the static permittivity and a charge that is fitted to the far atoms' levels. Each binding energy is calculated as a difference from the same line in a gas, and put on an absolute scale by the measured Si 2p at 107.3 eV in SiH₄ (as given in Ozaki, arXiv:1607.05544, 2016). A shift uses no measured value. Against measurements, this study's HSE06 values (r²SCAN's at metals) were off on average by 0.32 eV (28.4%) in 55 shifts of atoms at interfaces or defects (with the right sign in 50 of the 51 of 0.3 eV or more), 0.33 eV (12.1%) in 16 shifts between layers (with the right sign in 16 of the 16 of 0.3 eV or more) and 0.42 eV (42% of a typical shift of 1 eV) in 38 lines counted from another element's or from a metal's Fermi level. Our marks are 25% with nine right signs in ten for each of the first two groups, and 0.5 eV for the third. By those, the first misses. Without GeO₂'s values, whose miss led us to change Ge's PAW file, the first group was 0.29 eV (26.6%) off, and the first misses. 49 more measured values have no calculated one. A measured peak's assignment to a bonding is itself often inferred, and some were measured on another shell, as Ga's and Ge's 3d. Of the shifts in the first two groups, Si's 36 were 0.20 eV (10.8%) off. As a test of the frozen core, HSE06's shifts between gas molecules were set against all-electron ΔSCF in PySCF: Si 2p was, on average over 5 shifts, 0.26 eV (12%) too large. Each value is one atom's, in one small model, and atoms of one bonding differ by a few tenths of an eV in a glass. The core is frozen but for the hole."], "members": [{"member": "interstitial H, 2.0 Å into the amorphous SiO₂ from the electrode's outer plane at interface 1: Si259, bonded to the added H, with bonds to four O, one H and one N", "r²SCAN": -0.25, "LAK": -0.25, "PBEsol": -0.27}, {"member": "interstitial O, 2.0 Å into the amorphous SiO₂ from the electrode's outer plane at interface 1: Si259, bonded to the added O, with bonds to five O and one N", "r²SCAN": -0.16, "LAK": -0.17, "PBEsol": -0.18}], "agreement": {"margin": 0.1, "all methods": {"on_each_member's_sign": {"agree": 2, "disagree": 0}, "on_each_pair's_order": {"agree": 0, "disagree": 0, "too_close_to_tell": 1}}, "LAK against r²SCAN": {"on_each_member's_sign": {"agree": 2, "disagree": 0}, "on_each_pair's_order": {"agree": 0, "disagree": 0, "too_close_to_tell": 1}, "mean_difference": -0.005, "mean_absolute_difference_as_percent_of_the_mean_size": 2.4, "mean_absolute_difference_in_changes_between_members_as_percent_of_their_mean_size": null}, "PBEsol against r²SCAN": {"on_each_member's_sign": {"agree": 2, "disagree": 0}, "on_each_pair's_order": {"agree": 0, "disagree": 0, "too_close_to_tell": 1}, "mean_difference": -0.02, "mean_absolute_difference_as_percent_of_the_mean_size": 9.8, "mean_absolute_difference_in_changes_between_members_as_percent_of_their_mean_size": null}}}, {"quantity": "the change that the defect makes in an atom's Ti 2p binding energy, in eV", "methods_and_checks": ["XPS binding energies by ΔSCF in VASP 6.6.1, with plane waves to 420 eV and PAW potentials, in the meta-GGA r²SCAN, the meta-GGA LAK and the GGA PBEsol, each self-consistent. A binding energy is the total energy with one core electron taken from one atom, less the ground state's, with the atoms held. The valence electrons relax about the hole. The hole is spherical and has no spin, and the other core electrons are frozen, so there are no multiplets, spin–orbit splittings, satellites or widths. The structures were relaxed beforehand in our DFT code's r²SCAN. The runs have the one k-point (¼, ¼, 0), 0.2 eV of Gaussian smearing and no spin. The electron goes to the Fermi level, so the cell stays neutral. The hole's periodic images are removed by this study's own model of a Gaussian charge between grounded plates, with the oxide's calculated optical permittivity. The metal's electrons screen the hole, partly on its own atom, whose gain is counted in the bands within about 1 eV of the Fermi level. Holes are made only in the metal and within about 5.5 Å of it, since in so small a cell a further one and its images can pull the oxide's conduction band down to the Fermi level. The defect has the lowest form that a search found near its site, from starts that were built by rule or proposed by learned potentials. It's named as it was built, and its bonds show what it became. Only a few of the added and near atoms have a hole. Most near ones were picked for a bond to an added atom or for the largest change of their potential in our DFT code, so they aren't typical. The Fermi level sets its charge. Its own images are removed by that model too, with the static permittivity and a charge that is fitted to the far atoms' levels. Each binding energy is calculated as a difference from the same line in a gas, and put on an absolute scale by the measured Ti 2p₃/₂ at 465.4 eV in TiCl₄ (as given in Kahk, Faraday Discuss., 236, 364, 2022). A shift uses no measured value. Against measurements, this study's HSE06 values (r²SCAN's at metals) were off on average by 0.32 eV (28.4%) in 55 shifts of atoms at interfaces or defects (with the right sign in 50 of the 51 of 0.3 eV or more), 0.33 eV (12.1%) in 16 shifts between layers (with the right sign in 16 of the 16 of 0.3 eV or more) and 0.42 eV (42% of a typical shift of 1 eV) in 38 lines counted from another element's or from a metal's Fermi level. Our marks are 25% with nine right signs in ten for each of the first two groups, and 0.5 eV for the third. By those, the first misses. Without GeO₂'s values, whose miss led us to change Ge's PAW file, the first group was 0.29 eV (26.6%) off, and the first misses. 49 more measured values have no calculated one. A measured peak's assignment to a bonding is itself often inferred, and some were measured on another shell, as Ga's and Ge's 3d. As a test of the frozen core, HSE06's shifts between gas molecules were set against all-electron ΔSCF in PySCF: Ti 2p was, in one shift, 0.29 eV (7%) too large. Each value is one atom's, in one small model, and atoms of one bonding differ by a few tenths of an eV in a glass. The core is frozen but for the hole."], "members": [{"member": "interstitial H, 2.0 Å into the amorphous SiO₂ from the electrode's outer plane at interface 1: Ti124, bonded to the added H, with bonds to five N and one H", "r²SCAN": 0.18, "LAK": 0.2, "PBEsol": 0.16}, {"member": "interstitial O, 2.0 Å into the amorphous SiO₂ from the electrode's outer plane at interface 1: Ti124, bonded to the added O, with bonds to five N and one O", "r²SCAN": 0.79, "LAK": 0.81, "PBEsol": 0.7}], "agreement": {"margin": 0.1, "all methods": {"on_each_member's_sign": {"agree": 2, "disagree": 0}, "on_each_pair's_order": {"agree": 1, "disagree": 0}}, "LAK against r²SCAN": {"on_each_member's_sign": {"agree": 2, "disagree": 0}, "on_each_pair's_order": {"agree": 1, "disagree": 0}, "mean_difference": 0.02, "mean_absolute_difference_as_percent_of_the_mean_size": 4.1, "mean_absolute_difference_in_changes_between_members_as_percent_of_their_mean_size": 0.0}, "PBEsol against r²SCAN": {"on_each_member's_sign": {"agree": 2, "disagree": 0}, "on_each_pair's_order": {"agree": 1, "disagree": 0}, "mean_difference": -0.055, "mean_absolute_difference_as_percent_of_the_mean_size": 11.3, "mean_absolute_difference_in_changes_between_members_as_percent_of_their_mean_size": 11.5}}}]}